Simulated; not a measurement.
{"formula": "RbMgScF6", "space_group": "Imma", "property": "electric field gradients and quadrupole couplings", "method": {"name": "r²SCAN", "program": "dft", "known_error": "In our tests on 74 crystals, 83 quadrupole couplings of various elements lay typically 10% from the measured ones, and within 25% four times in five, though small ones can be far off."}, "notes": ["The gradients are for atoms at rest. Vzz is the tensor's principal value of largest size. A coupling is the size of eQVzz/h, for the isotope's tabulated quadrupole moment Q (Stone, IAEA, INDC(NDS)-0833, 2021). A site's number counts its element's sites in the structure's order.", "The remaining notes are on the crystal's structure and ground state.", "The gap of a halide in r²SCAN is typically 25 to 35% too narrow, by our tests."], "caution": "Some of these results are doubtful; see the notes after them.", "structure": {"cell": {"a": 7.288, "b": 7.575, "c": 10.54}, "sites": [["Rb", "4e", 0, 0.25, 0.5766], ["Mg", "4c", 0.25, 0.25, 0.25], ["Sc", "4a", 0, 0, 0], ["F", "4e", 0, 0.25, 0.3085], ["F", "4e", 0, 0.25, 0.9272], ["F", "16j", 0.2012, 0.0633, 0.1203]], "relaxed_in": "r²SCAN", "starting_structure": "a calculated one from the Alexandria database"}, "values": {"sites": {"Rb": {"Vzz_1e21_V_per_m2": -2.23, "asymmetry": 0.5, "isotope": "87Rb", "quadrupole_coupling_size_MHz": 7.19, "highest_NQR_line_MHz": 3.74}, "Mg": {"Vzz_1e21_V_per_m2": -1.57, "asymmetry": 0.07, "isotope": "25Mg", "quadrupole_coupling_size_MHz": 7.54, "highest_NQR_line_MHz": 2.26}, "Sc": {"Vzz_1e21_V_per_m2": 2.71, "asymmetry": 0.86, "Vzz_axis": "towards a neighbouring F", "isotope": "45Sc", "quadrupole_coupling_size_MHz": 14.4, "highest_NQR_line_MHz": 2.85}, "F1": {"Vzz_1e21_V_per_m2": 3.27, "asymmetry": 0.65}, "F2": {"Vzz_1e21_V_per_m2": 3.73, "asymmetry": 0.41}, "F3": {"Vzz_1e21_V_per_m2": 2.93, "asymmetry": 0.57}}}, "ground_state": {"method": "r²SCAN", "program": "dft", "energy_above_hull_meV_per_atom": 21, "magnetic_order": "none"}, "notes_on_the_results": {"notes": ["Where the asymmetry is near 1, Vzz's sign and axis say little."]}, "run_times": {"this_property": ["r²SCAN single point with electric field gradients (18 atoms, 5×5×5 k-mesh): 22 s on 4 vCPUs (Intel Xeon)."]}}